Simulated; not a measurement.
{"formula": "CuSnIrS4", "space_group": "Imma", "property": "orbital make-up of the electronic states", "method": {"name": "r²SCAN, with Löwdin's projections of the states", "program": "our DFT code", "known_error": "In our tests on 61 crystals, our DFT code and VASP agreed within 0.05 eV on a centre and 1 point on a share nine times in ten, but another choice of orbitals often changes a share by 10 to 60% of itself, and typically moves a centre by 0.1 eV, or by 0.3 for an early metal's d and 0.7 for a metal's p."}, "notes": ["Our DFT code projects the states on free atoms' orbitals, made orthogonal by Löwdin's method, and our own script averages over energy, so counts and shares are approximate.", "A shell's centre is the mean energy of the middle 80% of its filled states, over all its element's atoms, and its marks are the means around their 10% and 90% points. Its count includes its share of the bonds, so a formally empty shell has one too.", "Energies are from the valence-band top, and states are counted down to −12 eV, or −17 for Sn 5s, Sn 5p and S 3p. A shell may have gaps between its marks, so its centre is a mean and needn't be a level. Weight in a distant band can pull a mark far out, and the centre too.", "The shares of the highest filled and the lowest empty state are means over any states that are degenerate with them. Those within 0.3 eV can differ, since a flatter band nearby can outweigh that state.", "The rest of the states lies in shells that aren't named, such as most elements' outer s, or in no orbital, as between the atoms. Most metals' empty p shells aren't projected on, so their neighbours' counts and shares take in part of that weight.", "These states are calculated without spin–orbit coupling, which would split Ir 5d and Sn 5p.", "The remaining notes are on the crystal's structure and ground state.", "r²SCAN puts Cu's and Ag's filled d levels too high, so such a compound's gap is typically 0.6 to 1.1 eV too narrow, and can close."], "values": {"filled_shells": {"Cu 3d": {"electrons_per_atom": 9.7, "centre_eV": -1.74, "lower_mark_eV": -3.4, "upper_mark_eV": -0.7}, "Sn 5s": {"electrons_per_atom": 1.3, "centre_eV": -8.01, "lower_mark_eV": -14.7, "upper_mark_eV": -2.4}, "Sn 5p": {"electrons_per_atom": 1.9, "centre_eV": null, "lower_mark_eV": null, "upper_mark_eV": -1.8}, "Ir 5d": {"electrons_per_atom": 7.6, "centre_eV": -2.89, "lower_mark_eV": -5.7, "upper_mark_eV": -0.8}, "S 3p": {"electrons_per_atom": 4.6, "centre_eV": -3.91, "lower_mark_eV": -6.5, "upper_mark_eV": -1.0}}, "shares_within_0.3_eV_of_the_valence_band_top_percent": {"S 3p": 46, "Cu 3d": 29, "Ir 5d": 20, "Sn 5p": 1, "the rest": 4}, "shares_within_0.3_eV_of_the_conduction_band_bottom_percent": {"S 3p": 42, "Sn 5s": 26, "Ir 5d": 12, "Cu 3d": 6, "Sn 5p": 1, "the rest": 13}, "shares_of_the_highest_filled_state_percent": {"S 3p": 47, "Cu 3d": 29, "Ir 5d": 20, "the rest": 4}, "shares_of_the_lowest_empty_state_percent": {"S 3p": 39, "Sn 5s": 25, "Ir 5d": 15, "Cu 3d": 7, "the rest": 13}}, "structure": {"cell": {"a": 7.199, "b": 7.225, "c": 10.12}, "sites": [["Cu", "4e", 0, 0.25, 0.6223], ["Sn", "4c", 0.25, 0.25, 0.25], ["Ir", "4a", 0, 0, 0], ["S", "8h", 0, 0.0011, 0.7647], ["S", "8i", 0.2207, 0.25, 0.0003]], "relaxed_in": "r²SCAN", "starting_structure": "a calculated one from the Alexandria database"}, "ground_state": {"method": "r²SCAN", "program": "our DFT code", "energy_above_hull_meV_per_atom": 0, "magnetic_order": "none"}, "notes_on_the_results": {"notes": ["Part of Sn 5p lies far down, among the s bands, which pull its lower mark down to −14.1 eV, and can pull its centre too, which comes out at −7.10 eV, so neither is given as a value."]}, "run_times": {"this_property": ["Our DFT code, r²SCAN single point with density of states (14 atoms, 6×6×6 k-mesh, 11×11×11 k-mesh for the density of states): 31 s on 16 vCPUs (AMD EPYC)."]}}